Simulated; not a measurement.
{"formula": "Pd7InGa2", "space_group": "I4/mmm", "property": "plasma frequency and Fermi velocity", "method": {"name": "r²SCAN", "program": "The DFT code and BoltzTraP2 26.3.1", "known_error": "In our tests on 28 metals, its plasma frequencies missed the measured ones by 13% in the median and were mostly too high, most of all in the magnets Fe and FeSn, at 1.7 and 2.6 times the measured."}, "notes": ["BoltzTraP2 interpolated the bands from 302 irreducible k-points. The sums over the Fermi surface are at 300 K, without spin–orbit coupling. The plasma frequency is Drude's, unscreened. All electrons are taken to have one mean free path λ, which isn't calculated. Correlations that make electrons heavier are left out."], "structure": {"cell": {"a": 4.075, "c": 19.482}, "sites": [["Pd", "2a", 0, 0, 0], ["Pd", "4d", 0, 0.5, 0.25], ["Pd", "8g", 0, 0.5, 0.0999], ["In", "2b", 0, 0, 0.5], ["Ga", "4e", 0, 0, 0.1746]], "relaxed_in": "r²SCAN", "starting_structure": "a calculated one from the Alexandria database"}, "values": {"plasma_frequency_eV": 4.52, "rms_fermi_velocity_1e5_m_per_s": 7.48, "resistivity_times_mean_free_path_1e-16_ohm_m2": 19.9, "lowest_plasma_frequency_eV": 4.18, "highest_plasma_frequency_eV": 4.68, "resistivity_times_mean_free_path_along_best_axis_1e-16_ohm_m2": 19.8, "resistivity_times_mean_free_path_along_worst_axis_1e-16_ohm_m2": 20.0}, "ground_state": {"method": "r²SCAN", "program": "dft", "energy_above_hull_meV_per_atom": 58, "magnetic_order": "none"}, "notes_on_the_results": {"notes": ["The plasma frequency is 4.68 eV in the ab plane and 4.18 along c, with a root mean square of 4.52. On their own k-mesh, these sums have 0.23 states per eV and atom at the Fermi level.", "The resistivity times λ is 20.0 × 10⁻¹⁶ Ω m² in the ab plane and 19.8 along c, with a harmonic mean of 19.9."]}, "run_times": {"this_property": ["r²SCAN single point with band energies (10 atoms, 288 k-points, bands at 60 k-points): 27 s on 4 vCPUs (Intel Xeon).", "r²SCAN single point with band energies, 4 runs (10 atoms, 288 k-points): from 11 s (bands at 157 k-points) to 17 s (bands at 320 k-points) on 16 vCPUs, summing to 60 s.", "BoltzTraP2, band interpolation and Boltzmann transport, 3 runs (10 atoms, 6 bands): from 8 s (157 irreducible k-points) to 10 s (60 irreducible k-points) on 4 vCPUs (Intel Xeon), summing to 26 s.", "Together these used 20 vCPU-minutes."]}}